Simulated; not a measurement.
{"formula": "Sc8C3O4N", "space_group": "R-3m", "property": "optical response and colour of a metal", "method": {"name": "r²SCAN", "program": "dft", "known_error": "In our tests on 21 metals, its reflectance near 633 nm missed the measured one by 4 percentage points in the median, but by 19 to 28 in copper, TiN and AuAl₂, and in an earlier test by 38 in VN."}, "notes": ["The spectrum is that of independent particles, without local fields or spin–orbit coupling. The free electrons' damping isn't calculated, but taken as 0.1 eV. The transitions between bands are smeared by 0.1 eV, and their lifetimes, which would smooth peaks and dips, are left out.", "A reflectance is a flat surface's at normal incidence, and the colour is that of its mirror reflection in daylight. They and ε are means over polarisations. The film is free-standing and has that mean ε, and the sunlight is AM1.5G. The sphere is far smaller than the wavelength, and a value for a range is a mean over photon energy.", "The lowest plasmon is taken as the first energy at which ε₁ rises through zero with an ε₂ under 2, or under 5 if that zero is sharp. The strongest peak of energy loss can lie far higher."], "values": {"unscreened_plasma_energy_of_free_electrons_eV": 3.54, "least_unscreened_plasma_energy_over_polarisations_eV": 3.39, "polarisation_of_plasmon_and_onset": "none, as they are those of the mean ε", "lowest_plasmon_eV": 1.16, "interband_onset_eV": null, "width_of_clear_window_above_plasmon_eV": 0.24, "reflectance_percent": {"450 nm": 30, "550 nm": 30, "633 nm": 25, "650 nm": 24}, "permittivity_at_633_nm": {"ε1": 7.8, "ε2": 3.2}, "interband_ε2": {"0.5 eV": 0.47, "0.75 eV": 0.15, "1 eV": 0.07, "1.25 eV": 0.24, "1.5 eV": 1.6, "2 eV": 3.3, "3 eV": 6.0, "5 eV": 5.9}, "colour_CIELAB": {"L*": 61, "a*": -4, "b*": -1, "C*": 5}, "sunlight_absorbed_by_an_opaque_piece_percent": 66, "daylight_through_a_10_nm_film_percent": 55, "width_of_hyperbolic_range_eV": 0.0, "absorption_of_a_small_sphere_in_water_um2_per_um3": {"400 to 700 nm": 11, "700 to 1350 nm": 14}, "mean_interband_ε2_from_800_to_2500_nm": 0.4}, "structure": {"cell": {"a": 6.427, "c": 15.742}, "sites": [["Sc", "6c", 0, 0, 0.2475], ["Sc", "18h", 0.166, 0.834, 0.0872], ["C", "9d", 0.5, 0, 0.5], ["O", "3a", 0, 0, 0], ["O", "9e", 0.5, 0, 0], ["N", "3b", 0, 0, 0.5]], "relaxed_in": "r²SCAN", "starting_structure": "a calculated one from the Alexandria database"}, "ground_state": {"method": "r²SCAN", "program": "dft", "energy_above_hull_meV_per_atom": 2, "magnetic_order": "none"}, "notes_on_the_results": {"notes": ["The free electrons' plasma energy is 3.54 eV (3.6 across c and 3.4 along c). With the transitions between bands, the lowest plasmon lies at 1.16 eV, where the mean ε₁ rises through zero and ε₂, with the free electrons' part, is 0.89. By axis, the lowest plasmons are: 1.15 eV across c and 1.18 eV along c.", "Up to 8 eV, the mean ε₂ of the transitions between bands has local peaks of 7.0 at 2.6 eV and 8.5 at 5.9 eV. It is already over 1 at 0.3 eV, the lowest energy that is looked at, so no onset is given. But it falls under 1 higher up. Counting only energies below 5 eV, it stays there longest from 0.39 eV, and that stretch ends at 1.39 eV. It stays under 1 from the plasmon up to 1.39 eV, which is a clear window of 0.24 eV.", "At 633 nm, depending on the polarisation, it reflects 27% across c and 22% along c, a contrast of 5 points.", "Between 0.5 and 5 eV, a small sphere of it in water absorbs with its most prominent peak at 1.01 eV, where its cross-section for each volume is 84 μm² per μm³ and ε is −3.3 + 1.2i for the polarisation that absorbs most. The sphere's plasmon needs ε₁ near −3.5 and a small ε₂."]}, "run_times": {"this_property": ["r²SCAN single point with independent-particle optics (16 atoms, 7×7×7 k-mesh, 168 bands, k·p interpolation between the k-points): 1.9 min on 4 vCPUs (AMD EPYC)."]}}